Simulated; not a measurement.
{"property": "capture of carriers at a defect's level", "host": "hexagonal La₂O₃", "formula": "La2O3", "space_group": "P-3m1", "defect": "C on a site of La", "symbol": "C_La", "level": "(-3/-4)", "series": ["Capture at the levels of C_La in hexagonal La₂O₃", "Capture at the (-3/-4) level of C_La in hexagonal La₂O₃, alone and with a neighbouring defect", "Capture at the (-3/-4) level of defects on a site of La in hexagonal La₂O₃", "Capture at the (-3/-4) level of C on a cation's site, in several hosts"], "method": "Every value is calculated by DFT, and not measured, in our plane-wave PAW DFT code. Each is under its method's name: the screened hybrid HSE06; DD-r²SCAN, which is r²SCAN with a share of 1/ε∞ = 0.225 of unscreened exact exchange; the middle-range hybrid HISS; or plain r²SCAN, whose gap is too narrow. The cell has 120 sites, on r²SCAN's lattice, with one mean-value k-point and smooth cutoffs centred on 510 eV (HSE06 and HISS) and 540 eV (DD-r²SCAN and r²SCAN). Each charge's start came from a search of many sites, shapes and spins in r²SCAN and HSE06, on an earlier build. HSE06 relaxed those starts. To find two states that a downhill path joins, one charge's structure is then given the other charge and relaxed. Each method relaxed both states at those spins, and followed each along the line through the minima, with closed shells kept unpolarised. Lower electronic states were searched for at both minima's structures, and not at the other points. The points take a looser SCF tolerance than the default, which moved a test's energy by under 0.2 meV. Where the carrier leaves its orbital on the defect, the difference of the two curves is extended as a straight line. Levels have Kumagai and Oba's correction (Phys. Rev. B 89, 195205), and count from that method's own band edges. The ions beyond the cell are added, as a second vibration that a point charge displaces, to the relaxation energies, Huang–Rhys factors, light, barriers and cross-sections. Cross-sections follow Alkauskas, Yan and Van de Walle (Phys. Rev. B 90, 075202), on each method's anharmonic curves. All take HSE06's electron–phonon coupling with the bands within 26 meV of the edge, uncorrected for the cell's charge, and a point charge's Sommerfeld factor at HSE06's harmonic mean mass. That analysis is by our own code. There is no spin–orbit coupling, dispersion term, vibrational entropy or narrowing of the gap by vibrations.", "lab_check": {"result": "This kind missed most of the marks that were set before it was compared with measurements. Only its levels passed. The figures are HSE06's, mostly for Si, Ge and GaN, and no gate oxide or silicon nitride was checked.", "levels": "Passed in HSE06 and DD-r²SCAN, and missed in the other two. 55 of 57 were found, and missed by 0.13 eV on average (10% of the gap), and by up to 0.67. DD-r²SCAN's missed by 0.13, HISS's by 0.18 and r²SCAN's by 0.28. Differences within a host missed by 0.14 eV, which is 90% of their mean size, though those over 0.2 eV had the right sign in 93% of pairs. The only three in oxides (Ga₂O₃ and ZnO) were all about 0.4 eV too shallow (34 to 71% of their depth). HSE06's gaps of GaN and AlN are 8% too narrow, and the other hybrids' 5 to 16% too wide. Oxides' gaps may be further off.", "relaxation_energies": "Missed. 20 were too large by 0.17 eV on average (53% of the measured mean), as an offset and not a factor, and the other hybrids' were larger still. In GaN about 0.07 eV of that comes from how the measured ones are defined. Changes within a host were good to 28%, and those over 0.1 eV had the right sign in 96% of pairs. Ten phonon energies were 37% too low, largely as they leave out the ions beyond the cell.", "light": "Missed. All 16 energies were too low, by 0.45 eV on average (17%; DD-r²SCAN's missed by 12% and HISS's by 11%) and by up to 1.3 in ZnO, though changes over 0.2 eV within a host all had the right sign. Ten widths in GaN were within 11% on average, but their order was unreliable.", "cross_sections": "Missed badly. 30 of 44 got a value. The 16 that release under three times their relaxation energy were off by a median factor of 10, and by up to 10⁵. The other 14 were off by a median factor of about 6,000, and by up to 10¹⁰ or more, nearly all too low, as were all 7 at attractive centres.", "barriers": "Missed. The cross-sections' own had a value for only 11, which missed by 0.02 eV on average, or as much as their size. Of the 16 classical barriers on the curves, 8 were under 0.1 eV, and the rest were 0.12 to 2.3 eV. So a high barrier or a small cross-section here doesn't show that the real capture is slow."}, "known_error": "A random sample, of 69 levels of 25 defects, was repeated in HSE06 in a cell about twice as large, at one k-point. In gaps over 2 eV the levels moved by 0.3% of the gap on average, the relaxation energies by 1.5% of their mean and the barriers by 5% of theirs. In narrower gaps those were 1.3%, 7% and 27%, the last mostly in a few cases. Cross-sections typically moved under twofold, but at worst by over 10⁵ (in Ge). By the later, fuller set of those repeats, about one in nine distances between the minima, and one in seven Huang–Rhys factors, moved by 10% or more. Searching 26 crossings in all coordinates changed their barriers by about 20% of their mean, and lowered 5 by over 0.1 eV. In a small cell, VASP's HSE06 repeated 172 sums of the two relaxation energies to 0.3% of their mean in the wider gaps, and to 0.5% in the narrower. In one more it ended in another electronic state, and was 55% higher. A barrier that rests on an extended curve is rough. Searching 61 defects again, with three times the random moves, found a lower state at 7 of their 183 stable charges (4%).", "definitions": "Q is the mass-weighted distance along the straight line from the higher charge's minimum (x = 0) to the lower's (x = 1). A charge's relaxation energy is its energy at the other's structure above its own minimum. Its phonon energy is from the cell's curvature along Q about that minimum, and its Huang–Rhys factor counts the phonons in its relaxation. A barrier on the curves is the least classical energy at which the two states meet, with the carrier at its band's edge. Tunnelling or a crossing off the line can make a real activation energy far lower, and a repulsive centre's field adds to it. Marcus's is (released − λ)²/4λ, for the mean relaxation energy λ, where the two are within twofold. A capture is inverted if it releases more than the final charge's relaxation energy. Light's energies are vertical ones, between the level and that band's edge. They're given where they lie in the gap and both charges keep the carrier on the defect, and don't show that it glows. A width is at half height, for a Gaussian. It takes one vibration along the line for all those in the cell, and so is narrower than they would give wherever soft and stiff ones both take part. A cross-section is for direct capture by many phonons alone, into one final structure, and is the coefficient over √(3kT/m), with the density-of-states mass. It leaves out capture through excited or hydrogen-like states, other vibrations, Auger capture and light, so a real one can be far larger. The carrier is taken to be in its band, though many oxides trap holes by themselves. A host's atom between the sites, with an empty site beside it, has sometimes just swung aside by about 1 Å, with its bonds whole. A small v is a vacancy.", "notes_with_values_in_HSE06_unless_they_name_another_method": ["In this host HSE06 traps a hole with no defect, about 0.29 eV from its band's edge. So a defect binds one only by as much as its level is deeper than that.", "Some of these results are doubtful; see the notes after them."], "band_gap_eV": {"HSE06": 5.24, "DD-r²SCAN": 6.03, "HISS": 5.89, "r²SCAN": 4.23}, "level_above_valence_band_eV": {"HSE06": 4.27, "DD-r²SCAN": 4.85, "HISS": 4.97, "r²SCAN": 3.55}, "distance_between_the_minima_u½Å": {"HSE06": 3.3, "DD-r²SCAN": 3.24, "HISS": 3.3, "r²SCAN": 3.13}, "longest_move_of_an_atom_Å": {"HSE06": 0.16, "DD-r²SCAN": 0.16, "HISS": 0.16, "r²SCAN": 0.19}, "part_of_each_relaxation_energy_from_ions_beyond_the_cell_eV": 0.31, "states": [{"charge": -3, "net_spin_μB": 2, "structure_in_HSE06": "One O lies between the sites, with 1 C at 1.26 Å, 4 La at 2.61 to 3.29 Å and 3 O at 2.69 to 3.16 Å. One C lies on a 6-fold site of O, with 1 O at 1.26 Å and 5 La at 2.60 to 2.86 Å. A 7-fold site of La is empty, 1.87 Å from the O and 2.97 Å from the C. Those two atoms are 1.26 Å apart. Of the host's other atoms, these have drawn together: O–La from 3.68 to 2.62 Å.", "relaxation_energy_eV": {"HSE06": 1.04, "DD-r²SCAN": 1.07, "HISS": 1.11, "r²SCAN": 0.96}, "phonon_energy_meV": {"HSE06": 23, "DD-r²SCAN": 23, "HISS": 24, "r²SCAN": 22}, "Huang_Rhys_factor": {"HSE06": 37.0, "DD-r²SCAN": 37.0, "HISS": 39.0, "r²SCAN": 34.0}}, {"charge": -4, "net_spin_μB": 1, "structure_in_HSE06": "One C lies 0.39 Å from a 6-fold site of O, with 1 O at 1.33 Å and 5 La at 2.44 to 2.90 Å. A 7-fold site of La is empty, 3.10 Å from the C. Of the host's other atoms, these have drawn together: O–La from 3.68 to 2.64 Å.", "relaxation_energy_eV": {"HSE06": 1.02, "DD-r²SCAN": 1.05, "HISS": 1.08, "r²SCAN": 0.93}, "phonon_energy_meV": {"HSE06": 25, "DD-r²SCAN": 26, "HISS": 26, "r²SCAN": 25}, "Huang_Rhys_factor": {"HSE06": 34.0, "DD-r²SCAN": 34.0, "HISS": 34.0, "r²SCAN": 30.0}}], "electron_capture": {"reaction": "C_La(-3) + e⁻ → C_La(-4)", "centre": "repulsive", "energy_released_eV": {"HSE06": 0.97, "DD-r²SCAN": 1.19, "HISS": 0.92, "r²SCAN": 0.68}, "barrier_rests_on_an_extended_curve_in": "DD-r²SCAN", "barrier_on_the_curves_eV": {"HSE06": 0.0, "DD-r²SCAN": 0.01, "HISS": 0.01, "r²SCAN": 0.02}, "Marcus's_barrier_eV": {"HSE06": 0.0, "DD-r²SCAN": 0.0, "HISS": 0.01, "r²SCAN": 0.02}, "emitted_light_eV": {"DD-r²SCAN": 0.14}, "absorbed_light_that_frees_the_carrier_eV": {"HSE06": 2.01, "DD-r²SCAN": 2.25, "HISS": 2.03, "r²SCAN": 1.63}, "direct_multiphonon_cross_section_at_300_K_cm²": {"HSE06": 6.8e-19, "DD-r²SCAN": 6.5e-19, "HISS": 5.2e-19, "r²SCAN": 3e-19}, "its_range_among_the_hybrids_in_decades": 0.1, "in_HSE06": {"coupling_eV_per_u½Å": 0.0084, "coupling_taken_at": "C_La(-4)", "Sommerfeld_factor_at_300_K": 0.00034, "coefficient_at_300_K_cm³_per_s": 7.8e-12, "cross_section_cm²": {"150 K": 7.3e-20, "450 K": 1.7e-18}, "its_activation_energy_near_300_K_eV": 0.07}}, "hole_capture": {"reaction": "C_La(-4) + h⁺ → C_La(-3)", "centre": "attractive", "energy_released_eV": {"HSE06": 4.27, "DD-r²SCAN": 4.85, "HISS": 4.97, "r²SCAN": 3.55}, "barrier_on_the_curves_eV": {"HSE06": "over 2.5", "DD-r²SCAN": "over 2.5", "HISS": "over 2.5"}, "Marcus's_barrier_eV": {"HSE06": "over 2.5", "DD-r²SCAN": "over 2.5", "HISS": "over 2.5", "r²SCAN": 1.81}, "emitted_light_eV": {"HSE06": 3.23, "DD-r²SCAN": 3.78, "HISS": 3.86, "r²SCAN": 2.59}, "its_width_at_0_K_eV": {"HSE06": 0.46, "DD-r²SCAN": 0.46, "HISS": 0.47, "r²SCAN": 0.45}, "absorbed_light_that_frees_the_carrier_eV": {"DD-r²SCAN": 5.89}, "doubts_on_the_cross_section": "In HSE06 the capture releases over three times its relaxation energy, where one vibration gives far too little, and other routes usually take over. An attractive centre often captures much faster through its hydrogen-like states.", "direct_multiphonon_cross_section_at_300_K_cm²": {"HSE06": "under 1e-24", "DD-r²SCAN": "under 1e-24", "HISS": "under 1e-24", "r²SCAN": "under 1e-24"}, "in_HSE06": {"coupling_eV_per_u½Å": 0.0094, "coupling_taken_at": "C_La(-3)", "Sommerfeld_factor_at_300_K": 34.0}}, "agreement_between_methods": {"the_level_lies": {"in the gap's upper half": "HSE06, DD-r²SCAN, HISS and r²SCAN"}, "the_lower_barrier_on_the_curves_is": {"the electron's": "HSE06, DD-r²SCAN, HISS and r²SCAN"}, "the_electron's_capture_is": {"not inverted": "HSE06, HISS and r²SCAN", "inverted": "DD-r²SCAN"}, "the_hole's_capture_is": {"inverted": "HSE06, DD-r²SCAN, HISS and r²SCAN"}, "range_of_λ_among_the_hybrids_as_percent_of_its_mean": 6}, "atoms_in_HSE06": {"orbital_that_takes_the_carrier": "By Löwdin's projections at x = 0.5 and one k-point, which can make like atoms differ, it has 37% on C1 (mostly p), 15% on O1 (mostly p), 11% on La1 (mostly d), 10% on La2 (mostly d), 8% on La5 (mostly d) and 6% on La4 (mostly d), and 1% on the half of the atoms that is furthest from the defect.", "bonds_and_near_distances_that_change_most_Å_from_-3_to_-4": ["La2–C1 2.857 → 2.661", "O9–La2 2.816 → 2.980", "O6–La4 2.759 → 2.920", "La1–C1 2.597 → 2.438", "O1–La3 2.647 → 2.502", "O1–La5 3.288 → 3.146"], "columns": "atom | place at x = 0, in Å from the defect's middle | move to x = 1, in Å | moments at x = 0 and 1, in μB | Bader charges likewise", "nearest_atoms": ["C1 | 0.20 -1.14 -0.76 | 0.00 -0.05 -0.14 | 0.81 0.39 | -0.09 -0.51", "O1 | -0.32 -0.19 -0.11 | -0.03 -0.13 0.03 | 0.45 0.22 | -1.25 -1.27", "O2 | 0.12 3.73 1.64 | 0.00 0.03 0.02 | 0.00 0.00 | -1.37 -1.38", "La1 | 0.15 -3.28 -2.23 | 0.01 0.04 -0.01 | 0.14 0.09 | 2.08 2.01", "La2 | -1.91 0.21 -2.15 | 0.12 -0.09 0.05 | 0.09 0.02 | 2.12 2.07", "O3 | 2.28 0.05 1.67 | 0.01 0.04 0.00 | 0.00 0.00 | -1.36 -1.37", "La3 | -1.86 -2.04 0.99 | 0.03 0.00 -0.01 | 0.09 0.08 | 2.10 2.09", "O4 | -2.19 0.05 1.81 | -0.03 0.00 0.01 | 0.01 0.01 | -1.34 -1.35", "La4 | 2.15 0.21 -2.15 | -0.06 -0.07 0.00 | 0.12 0.09 | 2.10 2.07", "La5 | 2.12 -2.11 0.98 | -0.06 0.05 -0.02 | 0.12 0.03 | 2.08 2.05", "O5 | 2.12 -2.11 -2.86 | 0.05 -0.03 -0.05 | 0.02 0.01 | -1.40 -1.40", "O6 | 2.37 2.60 -0.78 | 0.00 0.08 0.05 | 0.00 0.00 | -1.45 -1.45", "O7 | 0.12 1.29 -2.76 | 0.01 0.06 0.00 | 0.01 0.00 | -1.40 -1.40", "O9 | -2.14 2.64 -0.75 | 0.01 0.08 0.06 | 0.00 0.00 | -1.45 -1.45"]}, "curves_in_HSE06": {"columns": "x | Q in u½Å | the cell's energy in eV above its own minimum, of C_La(-3) | of C_La(-4). Brackets mark a point that the curve leaves out, as one charge's electrons are changing their state there or before it, and a dash one that wasn't obtained.", "points": ["-2.13 | -7.03 | 2.591 | –", "-1.53 | -5.04 | 1.384 | –", "-0.97 | -3.20 | 0.583 | –", "-0.45 | -1.48 | 0.130 | (1.308)", "0.00 | 0.00 | 0.000 | 0.713", "0.25 | 0.83 | 0.043 | 0.416", "0.50 | 1.65 | 0.176 | 0.190", "0.75 | 2.48 | 0.405 | 0.049", "1.00 | 3.30 | 0.735 | 0.000", "1.43 | 4.71 | 1.545 | 0.151", "1.84 | 6.09 | 2.661 | 0.613", "2.26 | 7.47 | 4.102 | 1.412", "2.69 | 8.88 | 5.912 | 2.613"]}, "host_crystal": {"primitive_cell_Å": ["3.9352 0.0000 0.0000", "-1.9676 3.4080 0.0000", "0.0000 0.0000 6.1270"], "supercell_matrix": [[2, 4, 0], [2, -2, 0], [-1, -2, -2]], "nearest_image_Å": 13.6, "means_over_directions_in_r²SCAN": {"optical_permittivity": 4.45, "static_permittivity": 26.2, "mean_longitudinal_optical_phonon_meV": 64}, "masses_of_one_band_and_valley_in_HSE06": {"electron": {"density_of_states": 1.0, "harmonic_mean": 1.0}, "hole": {"density_of_states": 2.3, "harmonic_mean": 1.9}}}, "notes_on_the_results": {"notes_with_values_in_HSE06_unless_they_name_another_method": ["The search for starts, in HSE06 or r²SCAN, met a state a little under its own lowest C_La(-3), at this charge or another, in which the host had rearranged further or another defect had formed. That state wasn't taken as a start.", "The search for starts, in HSE06 or r²SCAN, met a state well under its own lowest C_La(-4), at this charge or another, in which the host had rearranged further or another defect had formed. That state wasn't taken as a start."]}, "run_times": ["HSE06 relaxation and search for lower electronic states in our DFT code, 3 runs (120 atoms): 24 to 28 s each on one H100.", "HSE06 in our DFT code: both charges' relaxations, the points of both curves, and the searches for lower electronic states (120 atoms): 200 s on one H100.", "HSE06 relaxation of the perfect supercell, and band edges in the primitive cell, in our DFT code (120 atoms): 19 s on one H200.", "HSE06 electron–phonon couplings with the band edges in our DFT code (120 atoms): 253 s on one H100.", "DD-r²SCAN in our DFT code: both charges' relaxations, the points of both curves, and the searches for lower electronic states (120 atoms): 271 s on one H100.", "DD-r²SCAN relaxation of the perfect supercell, and band edges in the primitive cell, in our DFT code (120 atoms): 19 s on one H200.", "HISS in our DFT code: both charges' relaxations, the points of both curves, and the searches for lower electronic states (120 atoms): 260 s on one H100.", "HISS relaxation of the perfect supercell, and band edges in the primitive cell, in our DFT code (120 atoms): 31 s on one H200.", "r²SCAN in our DFT code: both charges' relaxations, the points of both curves, and the searches for lower electronic states (120 atoms): 1,436 s on 32 vCPUs (AMD EPYC 9755).", "r²SCAN relaxation of the perfect supercell, and band edges in the primitive cell, in our DFT code (120 atoms): 18 s on 32 vCPUs (AMD EPYC)."]}